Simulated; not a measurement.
{"film": "amorphous In–Ga–Zn oxide (In:Ga:Zn = 2:1:2)", "defect": "an oxygen vacancy", "method": "Plane-wave PAW DFT in VASP 6.6.1, with the potentials In_d, Ga_d_GW, Zn, O and H, at 450 eV, in a periodic amorphous cell of about 72 metal atoms, made self-consistent at the one k-point (¼, ¼, ¼). Each run begins with a rough one in PBEsol, which in a charged cell gives a BRMIX warning, as it starts from neutral atoms. Every run is a single point at a structure that r²SCAN relaxed in our DFT code, in a cell that a learned potential had quenched. A defect's structure is a minimum from a search about one site. It needn't be the lowest there, nor its charge the stable one. The cell has one defect for about 100 O, and a uniform background cancels any charge. Its O are matched to the perfect film's by the least movement, which also names any vacant site, and a distance from the defect is from the nearest of that site and its H. r²SCAN and LAK are meta-GGAs, and HSE06 is a screened hybrid. A shift is a core electron's binding energy, as XPS sees it, less its element's mean in the perfect cell. An initial-state shift has no hole, and is that of the depth of r²SCAN's 1s level, for the metals too. A shift with the hole comes from the cost in total energy of taking an electron from one atom's O 1s, In 3d, Ga 2p or Zn 2p shell and out of the cell, while the valence electrons relax, without spin, and the atoms and the other core electrons are held. That cost less the 1s level's depth is set against its mean over eight O, or two atoms of that metal, drawn at random from the perfect cell, and the difference is added to the initial-state shift. A defect's cell is aligned with the perfect one on the levels of the half of the atoms that lie furthest from the defect. The atoms described are any hydroxyl's O, the nearest metal to any H on metal and, where electrons are trapped, the nearby metal or pair of metals whose spheres gain most s electrons in r²SCAN. Beside an H, those must also match the metals that hold the electrons in our DFT code. If that leaves no O or no metal, the most changed one is added, which is that within 4 Å whose 1s level the defect moves most, up or down. In, Ga and Zn count as bonded to O within 2.65, 2.35 and 2.5 Å, and to H within 2.45, 2.2 and 2.25, and H to O within 1.3.", "film's_making": "The film is modelled by 7 cubic, periodic and stoichiometric cells of 161 atoms, with no surface and no hydrogen of their own. A learned potential cooled each from a melt, at 10 K/ps from 1,900 to 700 K, at no pressure. 1 more of this film's cells was dropped for beginning to crystallise. r²SCAN relaxed the cells to zero pressure, though a cube keeps a shear stress of about 1 GPa, and aged them: it put a vacancy (neutral, and +2) or a proton at each O, or a hydride beside each metal atom, relaxed, undid that and relaxed again, and kept any form that was over 0.04 eV lower with no O–O or metal–metal bond. A wider search can still find lower ones. A sputtered or ALD film isn't made so, and its structure may differ.", "known_errors": "An initial-state shift can have the wrong sign beside a defect: in our first 450 or so defects, r²SCAN's hole added 0.4 to 1.0 eV at a hydroxyl, and took 0.3 to 1.0 eV from a metal with trapped electrons, 0.2 ± 0.1 from a hydride's metal and 0.1 ± 0.2 from an O beside a vacancy. Beside a charged defect that was alone, with no free carriers, the shifts would be roughly 0.2 eV higher for each positive charge and lower for each negative one, which can be 100% of them, and that isn't added. The few drawn atoms leave the zero of the shifts with a hole unsure by about 0.04 eV, or 8% of a shift of 0.5 eV. In five defects' cells, a cutoff of 600 eV or four k-points moved r²SCAN's shifts by at most 0.01 eV, or 2% of their mean size. Between gases, such shifts were within about 5% of those of PySCF with all electrons, though each metal had only two or three gases. No larger cell was tried, and no second code has repeated a film.", "lab_check": "Against hydroxyls' measured O 1s shifts in eight crystalline hydroxides and oxyhydroxides, r²SCAN's were 14% (0.16 eV) off on average, mostly too small, which passes our bar of 25%. LAK's and HSE06's were 12% off. In amorphous InGaZnO₄, ZnGa₂O₄ and ZnAl₂O₄, seven separations of O 1s from a metal's line, less the same in that metal's own oxide, were 92% (0.23 eV) off in r²SCAN, which misses that bar, though the sources themselves scatter by 0.1 to 0.3 eV. The shifts of metal–metal bonds in GaSe and InSe had the right sign and were 33% too small, but are too few for a test. No shift at a vacancy or a hydride was checked.", "series": "XPS shifts: oxygen vacancies in amorphous In–Ga–Zn oxide (In:Ga:Zn = 2:1:2)", "cell": {"name": "cell 3, site 75", "atoms_with_no_defect": "In28 Ga14 Zn28 O91", "side_Å": 12.62, "film's_density_g/cm³": 6.03}, "charge": "+2", "metals_about_the_vacant_site_in_the_perfect_film": "InGa2", "atoms_within_4_Å_of_the_defect_or_described_below,_by_their_numbers_in_this_cell,_xyz_in_Å": "the vacant site: 0.00 0.00 0.00; Ga 31: 1.84 1.69 0.62; O 82: -1.12 1.28 1.98; In 22: -2.52 0.72 0.61; Ga 34: 0.56 -2.07 -1.76; O 150: -0.81 -0.97 -2.50; O 102: 0.51 2.76 -0.01; O 99: -0.70 -2.74 -0.55; O 74: 1.83 0.76 2.14; O 127: -2.46 1.64 -1.29; Ga 32: -1.12 -0.26 3.08; Zn 48: -2.27 -1.92 -1.40; O 108: 3.07 1.11 -0.59; O 153: 0.77 1.59 -2.87; O 117: -2.57 -0.99 2.01; O 126: 2.32 -2.17 -1.28; In 15: -1.36 1.05 -3.01; Zn 61: -0.60 3.12 1.63; O 89: -0.25 -1.92 3.05; O 71: -3.57 -0.83 -0.44", "atoms": [{"line": "O 1s of atom 74", "is": "the most changed O within 4 Å", "neighbours_(and_how_many_O_each_metal_has)": "Ga at 1.78 Å (4 O), Ga at 1.85 Å (4 O), In at 2.16 Å (6 O)", "from_the_defect_Å": 2.92, "in_the_perfect_film": "Ga at 1.83 Å (4 O), Ga at 1.83 Å (4 O), In at 2.14 Å (6 O)", "moved_from_there_Å": 0.34, "initial-state_shift_in_r²SCAN_eV": 0.07, "of_which_the_change_from_the_perfect_film_eV": 0.32, "shift_with_the_hole_eV": {"r²SCAN": 0.39, "LAK": 0.42, "HSE06": 0.42}}, {"line": "Ga 2p of atom 34", "is": "the most changed metal within 4 Å", "neighbours": "O at 1.82, 1.87, 1.91 and 1.96 Å; nearest metal Zn at 2.85 Å", "from_the_defect_Å": 2.78, "in_the_perfect_film": "O at 1.83, 1.84, 1.90 and 1.92 Å; nearest metal Zn at 2.78 Å", "moved_from_there_Å": 0.99, "initial-state_shift_in_r²SCAN_eV": 0.75, "of_which_the_change_from_the_perfect_film_eV": 0.41, "shift_with_the_hole_eV": {"r²SCAN": 0.68, "LAK": 0.69, "HSE06": 0.74}}], "other_atoms_within_4_Å": {"columns": "the atom (and its neighbours), its distance from the defect in Å, its initial-state shift in r²SCAN, and the change in that from the perfect film, in eV", "rows": ["Ga 31 (4 O) 2.58 0.38 0.41", "O 82 (InGaZn) 2.60 0.09 0.20", "In 22 (5 O, was 6 O) 2.69 0.11 0.07", "O 150 (In2GaZn) 2.80 0.56 -0.02", "O 102 (Ga2Zn2) 2.81 0.27 0.11", "O 99 (GaZn2, was GaZn3) 2.88 0.40 -0.13", "O 127 (In3Zn) 3.22 0.03 0.02", "Ga 32 (5 O) 3.28 -0.23 0.09", "Zn 48 (4 O) 3.29 0.45 -0.13", "O 108 (In2GaZn) 3.32 0.37 -0.03", "O 153 (InZn3) 3.37 -0.24 -0.01", "O 117 (InGaZn2, was InGaZn3) 3.41 -0.37 0.15", "O 126 (In3Ga) 3.43 0.16 -0.15", "In 15 (6 O) 3.47 -0.02 -0.03", "Zn 61 (4 O) 3.57 0.22 0.08", "O 89 (Ga2Zn) 3.61 -0.03 0.32", "O 71 (In2Zn2) 3.69 0.35 0.09"]}, "initial-state_shifts_in_r²SCAN_of_the_cell's_90_O": {"mean_change_from_the_perfect_film_of_the_12_within_4_Å_eV": 0.07, "greatest_eV": {"here": 0.64, "at_the_same_sites_in_the_perfect_film": 0.59}, "number_over_+0.8_eV": {"here": 0, "at_the_same_sites_in_the_perfect_film": 0}}, "rough_addition_to_the_shifts_beside_the_defect_if_it_were_alone,_with_no_background_or_free_carriers,_as_a_point_charge_in_the_film's_calculated_static_permittivity_eV": 0.4, "mean_seconds_for_one_hole_on_16_vCPUs,_with_the_last_two_starting_from_r²SCAN's_orbitals": {"the start in PBEsol": 227, "r²SCAN": 399, "LAK": 480, "HSE06": 2536}, "run_times": ["r²SCAN ground state, with core levels and field gradients, in VASP, 2 runs (160 to 161 atoms): 564 to 582 s each on 16 vCPUs (AMD EPYC).", "single points with a core hole in r²SCAN, then LAK, then HSE06, in VASP, 2 runs (160 atoms): 3,431 to 3,855 s each on 16 vCPUs (AMD EPYC).", "LAK ground state, with core levels and field gradients, in VASP (160 atoms): 721 s on 16 vCPUs (AMD EPYC).", "HSE06 ground state, with core levels and field gradients, in VASP (160 atoms): 3,275 s on 16 vCPUs (AMD EPYC)."]}